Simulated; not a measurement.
{"formula": "Zn2TeSe", "space_group": "I-42d", "property": "self-trapping of a carrier as a small polaron", "of": {"carrier": "hole"}, "method": {"name": "r²SCAN+rVV10 supercell at one k-point, searched from several distortions in PBEsol, with the carrier's self-interaction avoided by taking its energy from an orbital of the distorted, neutral cell and its forces from a run with a twentieth of it", "program": "VASP 6.6.1, with our DFT code for the permittivities", "known_error": "In 34 cases in oxides and halides, of which only three were free holes, it agreed with measurement on whether a carrier traps itself."}, "notes": ["The values leave out spin–orbit coupling.", "The remaining notes are on the crystal's structure and ground state.", "The gap in r²SCAN+rVV10 is typically 20 to 30% too narrow, by our tests.", "With spin–orbit coupling a gap in r²SCAN+rVV10 is usually too narrow, so it needn't be nearer the real one than the gap without."], "structure": {"cell": {"a": 5.861, "c": 11.712}, "sites": [["Zn", "8d", 0.274, 0.25, 0.125], ["Te", "4a", 0, 0, 0], ["Se", "4b", 0, 0, 0.5]], "relaxed_in": "r²SCAN+rVV10", "starting_structure": "a calculated one from the Alexandria database"}, "values": {"trapping_energy_eV": 0.0}, "ground_state": {"method": "r²SCAN+rVV10", "program": "our DFT code", "energy_above_hull_meV_per_atom": 14, "magnetic_order": "none"}, "notes_on_the_results": {"notes": ["The supercell has 48 atoms, and its images lie 11.0 Å apart. In that cell, at one mean-value k-point, away from Γ, VASP relaxed five starting distortions with PBEsol, in which none bound the hole, and then the likeliest of them with r²SCAN+rVV10. In r²SCAN+rVV10, at that k-point, the undistorted cell's highest filled orbital is 40% on Te, 38% on Se and 22% on Zn, counting only what lies within spheres about the atoms.", "No self-trapped hole was found. From the likeliest starting structure it spread too far to count as localised in both functionals, even when the forces that it exerts on the atoms were artificially increased. So the trapping energy is given as 0. A large polaron, wider than the cell, isn't ruled out.", "A starting distortion around a single atom was calculated for Te, Se and Zn. The valence-band top is mixed with Zn's 3d levels, which r²SCAN+rVV10 puts too high. That favours a free hole, so a hole that would trap itself may have been missed.", "The remaining notes are on the crystal's structure and ground state.", "An estimate puts this formula's other structure higher. It rests on a stored DFT result in our DFT code's r²SCAN, shifted by a fit to the scale of our DFT code's r²SCAN+rVV10. Only the shift depends on a structure that a learned potential relaxed."]}, "run_times": {"this_property": ["Our DFT code, r²SCAN single point, 2 runs (8 atoms): 8 s (75 k-points) and 12 s (200 k-points) on 4 vCPUs (AMD EPYC).", "Our DFT code, r²SCAN single point with band energies, 2 runs (8 atoms, 75 k-points): 9 s (bands at 13 k-points) and 35 s (bands at 49 k-points) on 4 vCPUs.", "Our DFT code, r²SCAN DFPT Γ-point phonons, permittivity and Born charges with their ground state (8 atoms, 75 k-points, 7×7×7 k-mesh for the density and further k-points of its own for the field's response): 44 s on 16 vCPUs (AMD EPYC)."]}}